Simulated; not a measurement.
{"formula": "Y2Te5O13", "space_group": "P-1", "property": "spin–orbit splittings at the band edges", "method": {"name": "r²SCAN with spin–orbit coupling", "program": "dft", "known_error": "In our tests on 11 semiconductors with no atom heavier than tellurium, r²SCAN's split-off energies were typically 5% under the measured ones (in Carrier and Wei, arXiv:cond-mat/0403409), while its gaps are usually too narrow, and its spin splittings have had only one test against measurement (Sakano et al., arXiv:1205.3005)."}, "notes": ["The bands, and so the gap, were made self-consistent with spin–orbit coupling, with no atom moved.", "The crystal has an inversion, which with time reversal keeps every level twofold, so no band's spins are split.", "Coordinates of k are in the reciprocal axes of the conventional cell.", "The remaining notes are on the crystal's structure and ground state.", "The gap in r²SCAN+rVV10 is typically 20 to 30% too narrow, by our tests."], "values": {"r²SCAN_gap_without_the_coupling_eV": 3.43, "r²SCAN_gap_with_the_coupling_eV": 3.39, "valence_top_at": "near k = (0.42, −0.04, 0.12)", "conduction_bottom_at": "zone-boundary point k = (0, 0.5, 0.5)", "valence_spin_splitting_meV": 0, "valence_spin_splitting_coefficient_α_eV_Å": 0, "conduction_spin_splitting_meV": 0, "conduction_spin_splitting_coefficient_α_eV_Å": 0}, "structure": {"cell": {"a": 6.939, "b": 8.597, "c": 10.488, "alpha": 88.82, "beta": 86.72, "gamma": 74.97}, "sites": [["Y", "2i", 0.0028, 0.2632, 0.2627], ["Y", "2i", 0.4474, 0.4724, 0.3206], ["Te", "2i", 0.1233, 0.3472, 0.6072], ["Te", "2i", 0.1555, 0.8047, 0.1353], ["Te", "2i", 0.2743, 0.3941, 0.9818], ["Te", "2i", 0.2915, 0.8812, 0.4712], ["Te", "2i", 0.4333, 0.9041, 0.8035], ["O", "2i", 0.0464, 0.3495, 0.0628], ["O", "2i", 0.059, 0.0164, 0.1902], ["O", "2i", 0.0622, 0.2691, 0.7804], ["O", "2i", 0.0609, 0.8202, 0.5325], ["O", "2i", 0.1226, 0.4908, 0.3942], ["O", "2i", 0.2351, 0.4953, 0.6843], ["O", "2i", 0.3124, 0.7345, 0.7909], ["O", "2i", 0.3298, 0.7427, 0.2686], ["O", "2i", 0.3327, 0.222, 0.2778], ["O", "2i", 0.3351, 0.5136, 0.1148], ["O", "2i", 0.3417, 0.9836, 0.6249], ["O", "2i", 0.46, 0.1928, 0.0179], ["O", "2i", 0.4651, 0.674, 0.4966]], "relaxed_in": "r²SCAN+rVV10", "starting_structure": "a calculated one from the Materials Project"}, "ground_state": {"method": "r²SCAN+rVV10", "program": "dft", "energy_above_hull_meV_per_atom": 5, "magnetic_order": "none"}, "notes_on_the_results": {"notes": ["Without the coupling, neither edge is a threefold level that lies clear of the other bands, so no split-off energy is given."]}, "run_times": {"this_property": ["r²SCAN single point, 2 runs (40 atoms): 11 s (18 k-points) and 25 s (72 k-points) on 16 vCPUs (AMD EPYC).", "r²SCAN single point with band energies, 3 runs (40 atoms, 18 k-points): from 19 s (bands at 30 k-points) to 32 s (bands at 74 k-points) on 16 vCPUs (AMD EPYC), summing to 73 s.", "r²SCAN+SOC single point with band energies (40 atoms, 18 k-points, with a search for the band edges over many further k-points): 85 s on 16 vCPUs (AMD EPYC).", "Together these used 52 vCPU-minutes."]}}